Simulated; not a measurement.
{"formula": "W2Rh4Pt3", "space_group": "C2/m", "property": "plasma frequency and Fermi velocity", "method": {"name": "r²SCAN", "program": "The DFT code and BoltzTraP2 26.3.1", "known_error": "In our tests on 28 metals, its plasma frequencies missed the measured ones by 13% in the median and were mostly too high, most of all in the magnets Fe and FeSn, at 1.7 and 2.6 times the measured."}, "notes": ["BoltzTraP2 interpolated the bands from 10432 irreducible k-points. The sums over the Fermi surface are at 300 K, without spin–orbit coupling. The plasma frequency is Drude's, unscreened. All electrons are taken to have one mean free path λ, which isn't calculated. Correlations that make electrons heavier are left out."], "structure": {"cell": {"a": 11.712, "b": 3.904, "c": 6.093, "beta": 108.5}, "sites": [["W", "4i", 0.3365, 0, 0.997], ["Rh", "4i", 0.218, 0, 0.312], ["Rh", "4i", 0.4434, 0, 0.6764], ["Pt", "2a", 0, 0, 0], ["Pt", "4i", 0.1159, 0, 0.6696]], "relaxed_in": "r²SCAN", "starting_structure": "a calculated one from the Alexandria database"}, "values": {"plasma_frequency_eV": 4.28, "rms_fermi_velocity_1e5_m_per_s": 3.38, "resistivity_times_mean_free_path_1e-16_ohm_m2": 10.1, "lowest_plasma_frequency_eV": 3.16, "highest_plasma_frequency_eV": 5.09, "resistivity_times_mean_free_path_along_best_axis_1e-16_ohm_m2": 7.39, "resistivity_times_mean_free_path_along_worst_axis_1e-16_ohm_m2": 17.4}, "ground_state": {"method": "r²SCAN", "program": "dft", "energy_above_hull_meV_per_atom": 67, "magnetic_order": "none"}, "notes_on_the_results": {"notes": ["The plasma frequency is 5.09 eV along b, 4.36 at 12° from the normal to the bc plane and 3.16 at 12° from c, with a root mean square of 4.28. On their own k-mesh, these sums have 0.90 states per eV and atom at the Fermi level.", "The resistivity times λ is 7.39 × 10⁻¹⁶ Ω m² along b, 9.65 at 12° from the normal to the bc plane and 17.4 at 12° from c, with a harmonic mean of 10.1."]}, "run_times": {"this_property": ["r²SCAN single point with band energies, 19 runs (9 atoms, 360 k-points): from 15 s (bands at 320 k-points) to 49 s (bands at 1,159 k-points) on 16 vCPUs, summing to 10 min.", "BoltzTraP2, band interpolation and Boltzmann transport, 3 runs (9 atoms, 8 bands): from 4 s (164 irreducible k-points) to 11 s (1,171 irreducible k-points) on 4 vCPUs (AMD EPYC), summing to 20 s.", "BoltzTraP2, band interpolation and Boltzmann transport, 2 runs (9 atoms, 8 bands): 26 s (3,350 irreducible k-points) and 5.5 min (10,432 irreducible k-points) on 32 vCPUs (AMD EPYC).", "Together these used 6.0 vCPU-hours."]}}